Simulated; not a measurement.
{"subject": "A step of wet etching: the Si–O bond of Si(OSiH₃)₃–OH, attacked in water by HF₂⁻ with NH₄⁺, with 3 further water molecules", "context": "The cluster is a free molecule that stands for one site of SiO₂, with no lattice to hold it. The etchant is met in buffered HF. Clusters and etchants are crossed systematically, so this needn't be a workable etch, and one step's rate isn't a film's etch rate.", "cluster_smiles": "[SiH3]O[Si:1](O[SiH3])(O[SiH3])[OH:2]", "etchant_smiles": "[F-:3].F.[NH4+]", "numbered_atoms": "1 is the centre, 2 leaves it, and 3 or an atom like it attacks. Protons on N, O, S and halogens are free to move, so the names are of the starting forms.", "total_charge": 0, "method": {"search": "A learned potential (OrbMol-v2), with a correction for the solvent that we fitted to DFT, searched at random for the complexes, intermediates and saddles, with protons passing directly or by way of the other molecules. It kept only paths on which the named etchant breaks the named bond, though a water may bind the centre too, and which leave the cluster's other bonds whole. So an attack by another of the molecules, on another bond or on a capping group may be faster. Most of that search ran on a quicker network that we taught to copy the potential, which then refined the lowest. All structures are closed shells, so no path by way of radicals, or of the solid's own electrons and holes, was searched.", "structures_and_vibrations": "B3LYP-D4 in PySCF, in a C-PCM continuum of water with SMD's radii (but at least 2 Å for metals), then converged the lowest candidates, followed each saddle downhill to both its ends by relaxations in short steps, and gave the vibrations, by differences of its forces. Its basis is def2-SVP on H to F, and def2-TZVP on heavier atoms without the main groups' f functions, with diffuse functions on N, chalcogens and halogens. Every structure, vibration and energy here is from DFT or beyond. ", "energies": "Final energies are single points by PySCF, in the def2-TZVPD basis with density fitting, in SMD's continuum of water at 25 °C, with SMD18's radii for Br and I and at least 2 Å for each metal. Elements past Kr have def2's scalar-relativistic core potentials, and there is no other relativity, no spin–orbit coupling and no counterpoise correction. The second continuum is C-PCM, with 1.2 times the van der Waals radii (1.32 Å for H, and at least 2.4 Å for metals) and no surface tensions. The values in a vacuum are on the same structures. There most ions with two or more negative charges don't bind their last electrons, which only the basis holds in. CCSD(T) is a composite estimate of its basis limit in a vacuum, with ωB97M-V's solvation energy added: Hartree–Fock in quadruple zeta, MP2's correlation extrapolated from triple and quadruple zeta (both by PySCF), and Psi4's DLPNO-CCSD(T) less its local MP2 in triple zeta, with its normal cut-offs, but for a tight one on pairs and looser ones on triples. The bases are jun-cc-pV(n+d)Z for H, B to F and Al to Cl, cc-pwCVnZ for the d block, and aug-cc-pwCVnZ less its highest diffuse shell for the heavier p block, with core potentials from Cu on. The d block's outer cores and the heavier p block's d shells are correlated, and other cores are frozen. On 14 small reactions of ours, the local approximation was 0.014 eV (0.6% of their mean size) from canonical CCSD(T) on average, and at most 0.04 eV (3%), and bound every complex a little too weakly.", "charges_and_bond_orders": "Charges, Wiberg's bond orders (both in intrinsic atomic orbitals) and frontier levels are ωB97M-V's in SMD. Atoms are numbered by their lines in that point's own structure, and angles are in degrees.", "free_energies": "A free energy adds to each method's energy the zero-point and thermal terms of a rigid rotor and harmonic oscillator, with Grimme's free-rotor entropy for soft modes, at 1 mol/L. Each state is the lowest arrangement that was found for it, with no symmetry number or entropy of conformers, so values are for one bond. Changes of conformer and of hydrogen bonds, the moves of protons away from an intermediate's centre or within the reactants' and products' complexes, and a metal's uptake of water are all taken to be fast.", "barriers_and_rates": "The barrier is the largest rise in free energy along the path, from the separate reactants, their complex, or any intermediate that is reached before that rise's top. B3LYP-D4, with estimated thermal terms, judges which minima off the path are so reached. But where such a minimum seemed deep enough to raise the barrier, and its way in lay within about 30 kJ/mol of that top, ωB97M-V at 25 °C settles it for all methods. Every method's barrier is along the path that is lowest by ωB97M-V, which needn't be its own lowest. Rates are Eyring's, with no tunnelling or recrossing. The continuum is that of pure water at 25 °C at every temperature, which is a rough stand-in for a hot or concentrated bath, and its own entropy is counted in the energy. Bringing molecules together costs a gas's entropy here, so a barrier from the separate reactants probably grows too fast with temperature, by roughly 15 kJ/mol in 100 K, and these rates give no reliable activation energy."}, "known_errors": "These calculations missed their check against measurements, in every method. On 31 measured rates of molecules in water, ωB97M-V's barriers are 13 kJ/mol (17%) off on average, which is over a hundredfold in rate. It orders 49 of 53 clearly different pairs of molecules' rates rightly, but its differences are about as far off as the measured ones are large. Against 19 etch rates of Si, Ge and their compounds, each taken as one site's barrier, it's 27 kJ/mol (30%) off, and orders only 16 of 21 clear pairs rightly, so it doesn't predict selectivities. Its 22 activation energies are 30 kJ/mol (51%) too low on average. No molecule tested an oxidation, fluoride's attack on Si, or any bond of Si or Ge but Si–O, and nothing tested HfO₂, ZrO₂, a low-k film or any III–V compound but AlN. For Si–O bonds, ωB97M-V's barriers are 13 kJ/mol (19%) too high on average for four methylsiloxanes with H₃O⁺ and OH⁻, but 30 (30%) too low against six etch rates of silica. In our own tests, three new searches in place of the one, with an earlier and less thorough way of following them up, moved 102 barriers by 4 kJ/mol (6%) on average, 13 of them by over 10, and by at most 26. Converging and vibrating the structures again in a triple-zeta basis on every atom moved 21 smaller cases' barriers by 1.2 kJ/mol (1.4%) on average, and by at most 4. The forces leave out the grid's response. Adding it, on a finer grid, moved 34 structures' free energies by 0.3 kJ/mol on average (0.4% of a typical barrier), and by at most 3.", "separate_reactants": {"about": "The zero of every level is the cluster alone at 1 mol/L, and the etchant together with its waters at 1 mol/L, each in the continuum. That leaves out the coming together of HF₂⁻ and NH₄⁺ from a dilute bath, whose free energy is +11 kJ/mol by ωB97M-V at 1 mol/L, from three waters round each.", "cluster": {"centre": "Si2", "centre's_charge": 1.96, "centre's_neighbours": [{"atoms": "Si2–O1", "group": "OH, which leaves", "length_ang": 1.63, "bond_order": 0.76, "charge": -0.91, "hydrogen_bonds_accepted": 0}, {"atoms": "Si2–O3", "group": "O(Si)", "length_ang": 1.622, "bond_order": 0.72, "charge": -1.02, "hydrogen_bonds_accepted": 0, "angle_from_the_leaving_atom": 111}, {"atoms": "Si2–O5", "group": "O(Si)", "length_ang": 1.616, "bond_order": 0.73, "charge": -1.02, "hydrogen_bonds_accepted": 0, "angle_from_the_leaving_atom": 106}, {"atoms": "Si2–O7", "group": "O(Si)", "length_ang": 1.622, "bond_order": 0.72, "charge": -1.02, "hydrogen_bonds_accepted": 0, "angle_from_the_leaving_atom": 111}], "highest_filled_eV": -11.045, "lowest_empty_eV": 0.694}, "etchant_with_its_waters": {"molecules": "HF₂⁻ + NH₄⁺ + 3 H₂O", "highest_filled_eV": -11.541}}, "mechanism": "associative: the centre takes a new group, and the bond breaks afterwards", "lowest_path_found": [{"point": "the reactants' complex", "molecules": "Si₄H₁₀O₄ + HF₂⁻ + NH₄⁺ + 3 H₂O", "free_energy_at_25_C_kJ_per_mol": {"ωB97M-V": 26.8, "PBE0-D3(BJ)": 21.8, "r²SCAN-D4": 19.2, "LC-ωPBE-D3(BJ)": 27.7, "ωB97M-V in C-PCM": 28.4}, "energy_without_thermal_terms_by_ωB97M-V_kJ_per_mol": -43.5, "centre": "Si3", "centre's_charge": 1.94, "centre's_neighbours": [{"atoms": "Si3–O8", "group": "OH, which leaves", "length_ang": 1.622, "bond_order": 0.78, "charge": -0.91, "hydrogen_bonds_accepted": 1}, {"atoms": "Si3–O2", "group": "O(Si)", "length_ang": 1.616, "bond_order": 0.74, "charge": -1.01, "hydrogen_bonds_accepted": 0, "angle_from_the_leaving_atom": 108}, {"atoms": "Si3–O4", "group": "O(Si)", "length_ang": 1.619, "bond_order": 0.73, "charge": -1.01, "hydrogen_bonds_accepted": 0, "angle_from_the_leaving_atom": 112}, {"atoms": "Si3–O6", "group": "O(Si)", "length_ang": 1.638, "bond_order": 0.7, "charge": -1.01, "hydrogen_bonds_accepted": 1, "angle_from_the_leaving_atom": 109}]}, {"point": "saddle 1", "what": "Between the two ends of its descents, Si3–F9 forms.", "unstable_mode_per_cm": "137i", "that_mode_mostly_changes": ["Si3–F9"], "free_energy_at_25_C_kJ_per_mol": {"ωB97M-V": 49.2, "PBE0-D3(BJ)": 54.1, "r²SCAN-D4": 45.3, "LC-ωPBE-D3(BJ)": 52.7, "ωB97M-V in C-PCM": 59.2}, "energy_without_thermal_terms_by_ωB97M-V_kJ_per_mol": -22.5, "centre": "Si3", "centre's_charge": 1.9, "centre's_neighbours": [{"atoms": "Si3–O8", "group": "OH, which leaves", "length_ang": 1.654, "bond_order": 0.73, "charge": -0.87, "hydrogen_bonds_accepted": 1}, {"atoms": "Si3–O2", "group": "O(Si)", "length_ang": 1.631, "bond_order": 0.71, "charge": -1.01, "hydrogen_bonds_accepted": 0, "angle_from_the_leaving_atom": 116}, {"atoms": "Si3–O4", "group": "O(Si)", "length_ang": 1.682, "bond_order": 0.62, "charge": -1.01, "hydrogen_bonds_accepted": 1, "angle_from_the_leaving_atom": 98}, {"atoms": "Si3–O6", "group": "O(Si)", "length_ang": 1.631, "bond_order": 0.72, "charge": -1.0, "hydrogen_bonds_accepted": 0, "angle_from_the_leaving_atom": 119}, {"atoms": "Si3–F9", "group": "F", "length_ang": 2.245, "bond_order": 0.19, "charge": -0.64, "hydrogen_bonds_accepted": 2, "angle_from_the_leaving_atom": 79}]}, {"point": "intermediate 1", "what": "an adduct", "molecules": "Si₄H₁₀O₄F⁻ + HF + NH₄⁺ + 3 H₂O", "free_energy_at_25_C_kJ_per_mol": {"ωB97M-V": 36.5, "PBE0-D3(BJ)": 41.3, "r²SCAN-D4": 34.1, "LC-ωPBE-D3(BJ)": 42.2, "ωB97M-V in C-PCM": 38.6}, "energy_without_thermal_terms_by_ωB97M-V_kJ_per_mol": -44.8, "centre": "Si3", "centre's_charge": 1.89, "centre's_neighbours": [{"atoms": "Si3–O8", "group": "OH, which leaves", "length_ang": 1.674, "bond_order": 0.72, "charge": -0.9, "hydrogen_bonds_accepted": 0}, {"atoms": "Si3–O2", "group": "O(Si)", "length_ang": 1.741, "bond_order": 0.54, "charge": -1.02, "hydrogen_bonds_accepted": 0, "angle_from_the_leaving_atom": 91}, {"atoms": "Si3–O4", "group": "O(Si)", "length_ang": 1.688, "bond_order": 0.64, "charge": -1.0, "hydrogen_bonds_accepted": 1, "angle_from_the_leaving_atom": 122}, {"atoms": "Si3–O6", "group": "O(Si)", "length_ang": 1.683, "bond_order": 0.64, "charge": -1.01, "hydrogen_bonds_accepted": 1, "angle_from_the_leaving_atom": 123}, {"atoms": "Si3–F10", "group": "F", "length_ang": 1.751, "bond_order": 0.46, "charge": -0.62, "hydrogen_bonds_accepted": 1, "angle_from_the_leaving_atom": 89}]}, {"point": "saddle 2", "what": "Between the two ends of its descents, H24 moves from F9 to O8.", "unstable_mode_per_cm": "153i", "that_mode_mostly_changes": ["O8–H24", "F9–H24"], "free_energy_at_25_C_kJ_per_mol": {"ωB97M-V": 40.5, "PBE0-D3(BJ)": 49.4, "r²SCAN-D4": 35.4, "LC-ωPBE-D3(BJ)": 48.3, "ωB97M-V in C-PCM": 45.4}, "energy_without_thermal_terms_by_ωB97M-V_kJ_per_mol": -33.6, "centre": "Si3", "centre's_charge": 1.9, "centre's_neighbours": [{"atoms": "Si3–O8", "group": "OH₂, which leaves", "length_ang": 1.795, "bond_order": 0.48, "charge": -0.76, "hydrogen_bonds_accepted": 1}, {"atoms": "Si3–O2", "group": "O(Si)", "length_ang": 1.659, "bond_order": 0.69, "charge": -1.02, "hydrogen_bonds_accepted": 0, "angle_from_the_leaving_atom": 89}, {"atoms": "Si3–O4", "group": "O(Si)", "length_ang": 1.679, "bond_order": 0.66, "charge": -1.0, "hydrogen_bonds_accepted": 1, "angle_from_the_leaving_atom": 92}, {"atoms": "Si3–O6", "group": "O(Si)", "length_ang": 1.658, "bond_order": 0.69, "charge": -1.02, "hydrogen_bonds_accepted": 0, "angle_from_the_leaving_atom": 88}, {"atoms": "Si3–F10", "group": "F", "length_ang": 1.75, "bond_order": 0.46, "charge": -0.61, "hydrogen_bonds_accepted": 0, "angle_from_the_leaving_atom": 178}], "other_changing_bonds": [{"atoms": "O8–H24", "length_ang": 1.213, "bond_order": 0.41}, {"atoms": "F9–H24", "length_ang": 1.137, "bond_order": 0.41}]}, {"point": "intermediate 2", "what": "an adduct", "molecules": "Si₄H₁₁O₄F + F⁻ + NH₄⁺ + 3 H₂O", "free_energy_at_25_C_kJ_per_mol": {"ωB97M-V": 31.9, "PBE0-D3(BJ)": 37.5, "r²SCAN-D4": 25.6, "LC-ωPBE-D3(BJ)": 37.7, "ωB97M-V in C-PCM": 35.1}, "energy_without_thermal_terms_by_ωB97M-V_kJ_per_mol": -48.4, "centre": "Si3", "centre's_charge": 1.9, "centre's_neighbours": [{"atoms": "Si3–O8", "group": "OH₂, which leaves", "length_ang": 1.835, "bond_order": 0.45, "charge": -0.73, "hydrogen_bonds_accepted": 0}, {"atoms": "Si3–O2", "group": "O(Si)", "length_ang": 1.67, "bond_order": 0.66, "charge": -1.0, "hydrogen_bonds_accepted": 1, "angle_from_the_leaving_atom": 91}, {"atoms": "Si3–O4", "group": "O(Si)", "length_ang": 1.654, "bond_order": 0.69, "charge": -1.02, "hydrogen_bonds_accepted": 0, "angle_from_the_leaving_atom": 88}, {"atoms": "Si3–O6", "group": "O(Si)", "length_ang": 1.652, "bond_order": 0.7, "charge": -1.02, "hydrogen_bonds_accepted": 0, "angle_from_the_leaving_atom": 87}, {"atoms": "Si3–F10", "group": "F", "length_ang": 1.736, "bond_order": 0.47, "charge": -0.61, "hydrogen_bonds_accepted": 0, "angle_from_the_leaving_atom": 178}]}, {"point": "saddle 3", "what": "Between the two ends of its descents, Si3–O8 breaks.", "unstable_mode_per_cm": "119i", "that_mode_mostly_changes": ["Si3–O8"], "free_energy_at_25_C_kJ_per_mol": {"ωB97M-V": 48.6, "PBE0-D3(BJ)": 55.5, "r²SCAN-D4": 47.7, "LC-ωPBE-D3(BJ)": 56.2, "ωB97M-V in C-PCM": 47.1}, "energy_without_thermal_terms_by_ωB97M-V_kJ_per_mol": -28.9, "centre": "Si3", "centre's_charge": 1.95, "centre's_neighbours": [{"atoms": "Si3–O8", "group": "OH₂, which leaves", "length_ang": 2.314, "bond_order": 0.2, "charge": -0.75, "hydrogen_bonds_accepted": 0}, {"atoms": "Si3–O2", "group": "O(Si)", "length_ang": 1.635, "bond_order": 0.7, "charge": -1.01, "hydrogen_bonds_accepted": 1, "angle_from_the_leaving_atom": 83}, {"atoms": "Si3–O4", "group": "O(Si)", "length_ang": 1.621, "bond_order": 0.73, "charge": -1.01, "hydrogen_bonds_accepted": 0, "angle_from_the_leaving_atom": 80}, {"atoms": "Si3–O6", "group": "O(Si)", "length_ang": 1.62, "bond_order": 0.75, "charge": -1.01, "hydrogen_bonds_accepted": 0, "angle_from_the_leaving_atom": 82}, {"atoms": "Si3–F9", "group": "F", "length_ang": 1.651, "bond_order": 0.56, "charge": -0.61, "hydrogen_bonds_accepted": 0, "angle_from_the_leaving_atom": 178}]}, {"point": "the products' complex", "molecules": "Si₄H₉O₃F₂⁻ + NH₄⁺ + 4 H₂O", "free_energy_at_25_C_kJ_per_mol": {"ωB97M-V": -0.6, "PBE0-D3(BJ)": 11.5, "r²SCAN-D4": 0.5, "LC-ωPBE-D3(BJ)": 11.5, "ωB97M-V in C-PCM": 3.0}, "energy_without_thermal_terms_by_ωB97M-V_kJ_per_mol": -77.4, "centre": "Si3", "centre's_charge": 1.93, "centre's_neighbours": [{"atoms": "Si3–O8", "group": "OH₂, which leaves", "length_ang": 4.45, "bond_order": 0, "charge": -0.8, "hydrogen_bonds_accepted": 1}, {"atoms": "Si3–O2", "group": "O(Si)", "length_ang": 1.673, "bond_order": 0.66, "charge": -1.0, "hydrogen_bonds_accepted": 1}, {"atoms": "Si3–O4", "group": "O(Si)", "length_ang": 1.674, "bond_order": 0.66, "charge": -1.0, "hydrogen_bonds_accepted": 1}, {"atoms": "Si3–O6", "group": "O(Si)", "length_ang": 1.658, "bond_order": 0.7, "charge": -1.02, "hydrogen_bonds_accepted": 0}, {"atoms": "Si3–F9", "group": "F", "length_ang": 1.753, "bond_order": 0.45, "charge": -0.62, "hydrogen_bonds_accepted": 0}, {"atoms": "Si3–F10", "group": "F", "length_ang": 1.705, "bond_order": 0.49, "charge": -0.62, "hydrogen_bonds_accepted": 1}], "imaginary_modes_counted_as_real_per_cm": ["6i"]}], "barrier": {"at_25_C_kJ_per_mol": {"ωB97M-V": 49.2, "PBE0-D3(BJ)": 55.5, "r²SCAN-D4": 47.7, "LC-ωPBE-D3(BJ)": 56.2, "ωB97M-V in C-PCM": 59.2}, "range_over_the_methods_kJ_per_mol": 11.5, "that_range_as_percent_of_ωB97M-V's_barrier": 23, "by_ωB97M-V_it_runs": "from the separate reactants to saddle 1", "its_parts_by_ωB97M-V_kJ_per_mol": {"energy_in_a_vacuum": -32.9, "the_continuum": 10.4, "zero_point_energy": 12.5, "thermal_enthalpy": -2.7, "minus_T_times_entropy": 61.9}, "the_same_rise_by_the_structures'_B3LYP-D4_kJ_per_mol": 58.4}, "rates": [{"celsius": 25, "barrier_by_ωB97M-V_kJ_per_mol": 49.2, "log10_of_the_rate_per_second_with_1_mol_per_L_of_etchant_with_its_parts_together": {"ωB97M-V": 4.2, "PBE0-D3(BJ)": 3.1, "r²SCAN-D4": 4.4, "LC-ωPBE-D3(BJ)": 2.9, "ωB97M-V in C-PCM": 2.4}}, {"celsius": 80, "barrier_by_ωB97M-V_kJ_per_mol": 60.6, "log10_of_the_rate_per_second_with_1_mol_per_L_of_etchant_with_its_parts_together": {"ωB97M-V": 3.9, "PBE0-D3(BJ)": 3.0, "r²SCAN-D4": 4.1, "LC-ωPBE-D3(BJ)": 2.8, "ωB97M-V in C-PCM": 2.4}}], "another_path": {"mechanism": "associative: the centre takes a new group, and the bond breaks afterwards", "points": ["the reactants' complex", {"point": "saddle 4", "what": "Between the two ends of its descents, Si3–F10 forms and H24 moves from F9 to O8.", "unstable_mode_per_cm": "110i", "that_mode_mostly_changes": ["Si3–F10"], "free_energy_at_25_C_kJ_per_mol": {"ωB97M-V": 55.4, "PBE0-D3(BJ)": 64.1, "r²SCAN-D4": 53.2, "LC-ωPBE-D3(BJ)": 61.6, "ωB97M-V in C-PCM": 58.6}, "energy_without_thermal_terms_by_ωB97M-V_kJ_per_mol": -19.6, "centre": "Si3", "centre's_charge": 1.91, "centre's_neighbours": [{"atoms": "Si3–O8", "group": "OH, which leaves", "length_ang": 1.686, "bond_order": 0.63, "charge": -0.84, "hydrogen_bonds_accepted": 1}, {"atoms": "Si3–O2", "group": "O(Si)", "length_ang": 1.647, "bond_order": 0.7, "charge": -1.0, "hydrogen_bonds_accepted": 1, "angle_from_the_leaving_atom": 101}, {"atoms": "Si3–O4", "group": "O(Si)", "length_ang": 1.633, "bond_order": 0.73, "charge": -1.01, "hydrogen_bonds_accepted": 0, "angle_from_the_leaving_atom": 100}, {"atoms": "Si3–O6", "group": "O(Si)", "length_ang": 1.631, "bond_order": 0.73, "charge": -1.01, "hydrogen_bonds_accepted": 0, "angle_from_the_leaving_atom": 97}, {"atoms": "Si3–F10", "group": "F", "length_ang": 2.218, "bond_order": 0.18, "charge": -0.64, "hydrogen_bonds_accepted": 1, "angle_from_the_leaving_atom": 178}], "other_changing_bonds": [{"atoms": "O8–H24", "length_ang": 1.363, "bond_order": 0.28}, {"atoms": "F9–H24", "length_ang": 1.032, "bond_order": 0.53}]}, "intermediate 2", "saddle 3", "the products' complex"], "barrier_at_25_C_kJ_per_mol": {"ωB97M-V": 55.4, "PBE0-D3(BJ)": 64.1, "r²SCAN-D4": 53.2, "LC-ωPBE-D3(BJ)": 61.6, "ωB97M-V in C-PCM": 58.6}}, "net_reaction": {"about": "That bond's reaction with the neutral reagent, between separate molecules in the continuum with no explicit water, each at 1 mol/L but for water, which is pure. Against eight measured equilibria, ωB97M-V's net reactions are 28 kJ/mol (109%) too favourable for the four in which HF replaces a borate's OH, and 6 (47%) off on average for the rest. Against the NBS tables (Wagman et al., J. Phys. Chem. Ref. Data 11, Suppl. 2, 1982), ωB97M-V in SMD hydrates a lone HF 14 kJ/mol (43%) too weakly, and a water 4 kJ/mol (16%) too strongly, which by itself makes the side with HF too high.", "smiles": "F + O[Si](O[SiH3])(O[SiH3])O[SiH3] >> F[Si](O[SiH3])(O[SiH3])O[SiH3] + O", "free_energy_at_25_C_kJ_per_mol": {"ωB97M-V": -32.2, "PBE0-D3(BJ)": -30.5, "r²SCAN-D4": -34.5, "LC-ωPBE-D3(BJ)": -30.3, "CCSD(T)": -33.7, "ωB97M-V in C-PCM": -30.3}, "energy_without_thermal_terms_by_ωB97M-V_kJ_per_mol": -39.8}, "other_saddles_or_held_points": {"about": "These are the structures' own B3LYP-D4 energies, with no thermal terms, above the reactants' complex. None is on the paths above.", "list": [{"between": ["the products' complex", "intermediate 1"], "is_a_saddle": true, "energy_kJ_per_mol": 57.3, "changing_bonds_ang": ["Si–O 2.24", "O–H 1.04", "F–H 1.41"]}]}, "starts_in_the_search": 10056, "series": ["Si–OH, with OH or OSiH₃ on the centre, in which what changes is the number of OSiH₃ groups on the centre", "Si(OSiH₃)₃–OH with each etchant"], "structures_ang": {"the separate cluster": ["O -2.136 1.673 -0.412", "Si -0.853 0.694 -0.181", "O -0.679 -0.334 -1.424", "Si -0.400 -1.881 -1.924", "O -1.164 -0.119 1.180", "Si -0.639 -0.753 2.608", "O 0.509 1.562 -0.025", "Si 2.131 1.660 -0.311", "H -2.162 2.243 -1.194", "H -0.120 -2.741 -0.749", "H 0.766 -1.879 -2.837", "H -1.598 -2.378 -2.639", "H -0.802 -2.225 2.562", "H 0.788 -0.408 2.813", "H -1.459 -0.191 3.706", "H 2.403 2.894 -1.083", "H 2.575 0.473 -1.080", "H 2.839 1.712 0.989"], "the reactants' complex": ["Si -2.341 1.926 1.835", "O -1.577 1.886 0.376", "Si -0.508 1.247 -0.654", "O -0.571 2.051 -2.057", "Si -1.309 3.149 -3.042", "O -0.889 -0.319 -0.948", "Si -1.369 -1.266 -2.228", "O 0.960 1.327 0.033", "F 1.697 -2.601 -1.521", "F 1.603 -3.351 0.663", "N -0.450 -1.856 1.590", "O 1.086 0.315 2.614", "O 2.894 -0.247 -0.728", "O 3.169 -1.412 1.777", "H -2.606 0.543 2.298", "H -3.616 2.656 1.662", "H -1.486 2.627 2.822", "H -2.342 3.891 -2.280", "H -1.937 2.428 -4.173", "H -0.283 4.087 -3.551", "H -0.387 -1.175 -3.331", "H -2.691 -0.796 -2.706", "H -1.477 -2.650 -1.723", "H 1.708 0.740 -0.318", "H 1.647 -2.967 -0.531", "H -0.859 -1.430 0.746", "H -1.180 -2.327 2.133", "H 1.063 0.852 1.790", "H 0.291 -2.535 1.291", "H 0.998 0.940 3.349", "H -0.008 -1.100 2.152", "H 2.478 -1.016 -1.173", "H 3.135 -0.609 0.160", "H 2.644 -2.181 1.461", "H 2.511 -0.830 2.213"], "saddle 1": ["Si -1.330 -1.676 -1.624", "O -0.789 -0.495 -0.614", "Si 0.163 -0.311 0.697", "O 1.057 -1.735 0.657", "Si 1.198 -2.975 1.742", "O -0.557 -0.484 2.149", "Si -1.705 0.286 3.055", "O 1.421 0.751 0.539", "F -0.919 1.654 0.782", "F 0.532 1.178 -3.349", "N -1.549 2.187 -1.730", "O 2.630 -2.083 -1.654", "O 2.435 0.578 -2.034", "O -0.219 3.948 1.896", "H -1.873 -2.812 -0.840", "H -2.403 -1.084 -2.455", "H -0.238 -2.165 -2.498", "H -0.115 -3.617 1.986", "H 2.123 -3.963 1.140", "H 1.758 -2.495 3.028", "H -1.960 -0.619 4.204", "H -1.217 1.578 3.586", "H -2.972 0.463 2.313", "H 2.177 0.758 -1.099", "H -2.425 1.721 -1.986", "H -0.787 1.833 -2.340", "H -1.321 1.980 -0.717", "H 1.129 1.674 0.620", "H -1.659 3.196 -1.871", "H 2.081 -2.033 -0.840", "H 2.093 -2.594 -2.280", "H 2.563 -0.410 -2.042", "H 1.366 0.899 -2.780", "H -0.497 3.081 1.509", "H -0.192 3.787 2.851"], "intermediate 1": ["Si -2.439 1.511 3.161", "O -1.670 1.227 1.750", "Si -0.441 0.144 1.160", "O 0.493 1.432 0.596", "Si 0.163 3.055 0.744", "O -1.491 -0.533 0.034", "Si -3.058 -0.123 -0.312", "O -0.228 -0.490 2.695", "F 1.112 0.477 -3.295", "F 0.786 -0.956 0.568", "N -0.167 -1.792 -2.172", "O 2.373 1.025 -1.340", "O 2.059 -3.492 -1.674", "O 3.248 -1.379 -0.336", "H -3.446 2.577 2.922", "H -3.149 0.306 3.665", "H -1.510 1.981 4.222", "H -1.056 3.450 0.004", "H 0.066 3.480 2.159", "H 1.327 3.738 0.128", "H -3.464 -1.030 -1.415", "H -3.963 -0.348 0.839", "H -3.178 1.275 -0.784", "H 0.440 -1.188 2.747", "H 2.436 -1.269 0.205", "H 0.608 -2.467 -1.982", "H -0.887 -2.245 -2.743", "H -0.588 -1.452 -1.284", "H 0.219 -0.978 -2.685", "H 1.712 1.147 -0.610", "H 1.673 0.726 -2.448", "H 2.519 -3.738 -2.491", "H 2.639 -2.823 -1.241", "H 3.981 -1.469 0.292", "H 2.882 0.222 -1.075"], "saddle 2": ["Si 1.004 -3.193 1.506", "O 0.808 -1.698 0.842", "Si -0.345 -0.510 0.955", "O -1.668 -0.592 -0.075", "Si -3.150 -1.305 0.162", "O -0.235 0.757 2.018", "Si -0.769 1.022 3.554", "O 0.585 0.474 -0.223", "F -0.019 2.605 -0.999", "F -1.220 -1.450 2.144", "N -1.375 0.699 -2.632", "O 2.456 2.316 -2.292", "O 3.247 1.293 0.237", "O 1.346 -0.164 -2.767", "H 1.147 -3.116 2.980", "H -0.127 -4.090 1.166", "H 2.250 -3.755 0.932", "H -3.912 -1.034 -1.082", "H -3.031 -2.770 0.340", "H -3.870 -0.704 1.307", "H -0.340 2.393 3.923", "H -0.170 0.060 4.511", "H -2.248 0.945 3.637", "H 0.256 1.588 -0.571", "H 1.580 2.615 -1.971", "H -1.182 1.677 -2.368", "H -1.609 0.180 -1.761", "H -0.503 0.294 -3.017", "H -2.142 0.645 -3.310", "H 2.909 2.053 -1.461", "H 0.892 0.011 -1.037", "H 2.318 0.978 0.268", "H 3.309 1.955 0.942", "H 1.872 0.674 -2.756", "H 1.936 -0.856 -3.101"], "intermediate 2": ["Si -1.047 -2.911 0.402", "O -0.589 -1.353 0.053", "Si -1.513 0.005 -0.247", "O -2.158 0.795 1.056", "Si -3.578 0.697 1.888", "O -1.649 0.556 -1.798", "Si -2.658 0.242 -3.063", "O -0.038 1.085 -0.081", "F 1.721 1.191 -1.813", "F -2.942 -0.967 -0.417", "N 3.596 2.026 -0.156", "O 2.058 -1.316 -0.987", "O 3.400 -0.478 1.199", "O 1.277 0.913 2.187", "H 0.202 -3.627 0.751", "H -1.669 -3.571 -0.769", "H -1.973 -2.947 1.557", "H -4.735 1.012 1.016", "H -3.504 1.703 2.975", "H -3.761 -0.647 2.487", "H -4.053 0.634 -2.749", "H -2.174 1.053 -4.206", "H -2.619 -1.192 -3.438", "H 0.657 1.127 -0.841", "H 2.055 0.340 1.974", "H 3.250 2.790 0.433", "H 4.468 2.320 -0.607", "H 2.866 1.769 -0.883", "H 3.764 1.185 0.432", "H 0.454 1.026 0.796", "H 2.026 -0.427 -1.420", "H 2.974 -0.921 0.416", "H 3.973 -1.135 1.621", "H 1.157 -1.398 -0.612", "H 0.763 0.420 2.844"], "saddle 3": ["Si -1.536 -1.739 -2.275", "O -0.834 -1.470 -0.799", "Si 0.429 -2.023 0.080", "O 0.484 -1.516 1.619", "Si 0.040 -1.940 3.149", "O 1.800 -2.376 -0.707", "Si 3.152 -1.679 -1.354", "O 1.209 0.134 -0.227", "F -0.089 -3.571 0.327", "F -1.787 2.728 -1.074", "N -2.023 0.815 0.699", "O -0.123 4.031 0.435", "O 0.419 1.782 1.853", "O 0.067 1.420 -2.326", "H -0.504 -1.718 -3.336", "H -2.213 -3.058 -2.271", "H -2.529 -0.664 -2.485", "H 0.730 -3.187 3.557", "H -1.428 -2.140 3.211", "H 0.435 -0.832 4.046", "H 3.941 -2.799 -1.924", "H 2.806 -0.738 -2.441", "H 3.961 -1.005 -0.314", "H 0.811 0.604 -1.005", "H -2.028 1.591 -0.031", "H -1.285 1.039 1.389", "H -1.783 -0.075 0.240", "H 1.002 0.696 0.555", "H -2.933 0.736 1.160", "H -0.600 4.736 0.897", "H -0.799 3.597 -0.161", "H 0.907 1.913 2.679", "H 0.293 2.680 1.450", "H -0.657 1.958 -1.897", "H 0.667 2.071 -2.719"], "the products' complex": ["Si 0.070 -3.483 1.225", "O -0.284 -2.016 0.538", "Si 0.612 -1.031 -0.475", "O 1.564 0.170 0.198", "Si 3.152 0.171 0.674", "O 0.567 -1.248 -2.118", "Si 1.436 -2.154 -3.185", "O -2.651 1.918 -1.150", "F 1.958 -2.147 -0.353", "F -0.694 0.061 -0.565", "N 0.118 2.549 0.908", "O -2.621 -0.893 1.618", "O -0.760 3.899 -1.461", "O -2.535 1.822 1.654", "H 1.213 -3.386 2.162", "H 0.343 -4.512 0.195", "H -1.141 -3.871 1.987", "H 3.393 -0.787 1.778", "H 3.416 1.545 1.165", "H 4.059 -0.120 -0.460", "H 2.869 -1.773 -3.183", "H 1.310 -3.603 -2.896", "H 0.872 -1.884 -4.530", "H -2.019 1.174 -1.169", "H 0.675 3.083 1.580", "H 0.617 1.675 0.649", "H -0.809 2.308 1.319", "H -0.048 3.117 0.049", "H -2.675 -1.354 2.469", "H -1.801 -1.234 1.195", "H -2.805 2.029 -0.186", "H -0.240 3.724 -2.260", "H -1.491 3.232 -1.478", "H -3.074 2.185 2.372", "H -2.596 0.834 1.734"], "saddle 4": ["Si -0.268 -2.213 0.555", "O 0.529 -0.755 0.448", "Si 0.061 0.754 -0.017", "O -0.844 1.580 1.062", "Si -2.401 1.541 1.616", "O -0.168 1.012 -1.611", "Si -1.305 0.618 -2.744", "O 1.515 1.596 0.120", "F 3.215 1.643 -1.567", "F -1.856 -0.333 -0.276", "N -4.192 -1.391 -0.605", "O 4.851 -0.379 -0.676", "O 3.203 -1.029 1.460", "O 2.759 1.452 2.482", "H 0.786 -3.144 1.039", "H -0.733 -2.714 -0.755", "H -1.350 -2.210 1.561", "H -3.385 1.829 0.549", "H -2.477 2.635 2.619", "H -2.726 0.270 2.300", "H -2.632 1.198 -2.438", "H -0.816 1.236 -4.003", "H -1.406 -0.842 -2.962", "H 2.470 1.626 -0.853", "H 3.063 0.539 2.242", "H -4.851 -0.682 -0.944", "H -3.227 -0.957 -0.468", "H -4.142 -2.153 -1.291", "H -4.538 -1.768 0.285", "H 1.951 1.633 1.017", "H 4.916 -1.069 -1.354", "H 3.810 -0.859 0.701", "H 2.308 -0.985 1.069", "H 4.315 0.332 -1.088", "H 3.564 1.990 2.525"]}, "run_times": ["search by a learned potential (OrbMol-v2) plus a model of solvation (35 atoms): 973 s on 32 vCPUs (AMD EPYC).", "convergence of saddles, with the descents to their ends, by B3LYP-D4 in C-PCM water, in PySCF, 5 runs (35 atoms): 799 to 1,395 s each on 16 vCPUs (AMD EPYC, Intel Xeon).", "relaxation of the lowest candidates by B3LYP-D4 in C-PCM water, in PySCF, 4 runs (35 atoms): 641 to 927 s each on 16 vCPUs (AMD EPYC, Intel Xeon).", "vibrations by B3LYP-D4 in C-PCM water, in PySCF, 8 runs (35 atoms): 894 to 1,697 s each on 32 vCPUs (AMD EPYC, Intel Xeon).", "search by a learned potential (OrbMol-v2) plus a model of solvation, 3 runs (17 to 18 atoms): 192 to 483 s each on 16 vCPUs (AMD EPYC).", "relaxation of the lowest candidates by B3LYP-D4 in C-PCM water, in PySCF, 2 runs (17 to 18 atoms): 213 to 395 s each on 8 vCPUs (AMD EPYC).", "vibrations by B3LYP-D4 in C-PCM water, in PySCF, 3 runs (17 to 18 atoms): 161 to 315 s each on 16 vCPUs (AMD EPYC).", "relaxation of the lowest candidates by B3LYP-D4 in C-PCM water, in PySCF, 3 runs (2 to 17 atoms): 12 to 150 s each on 4 vCPUs (AMD EPYC).", "search by a learned potential (OrbMol-v2) plus a model of solvation, 2 runs (2 to 3 atoms): 10 to 11 s each on 4 vCPUs (AMD EPYC).", "vibrations by B3LYP-D4 in C-PCM water, in PySCF, 2 runs (2 to 3 atoms): 7 s each on 4 vCPUs (AMD EPYC).", "def2-TZVPD single points in PySCF, in four functionals in SMD water, and in ωB97M-V also in C-PCM and a vacuum, 8 runs (35 atoms): 1,211 to 1,446 s each on 8 vCPUs (AMD EPYC, Intel Xeon).", "def2-TZVPD single points in PySCF, in four functionals in SMD water, and in ωB97M-V also in C-PCM and a vacuum, 5 runs (2 to 18 atoms): 11 to 286 s each on 4 vCPUs (AMD EPYC)."]}